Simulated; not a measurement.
{"formula": "Rb2MgU2S6", "space_group": "C2/m", "property": "plasma frequency and Fermi velocity", "method": {"name": "r²SCAN+rVV10", "program": "The DFT code and BoltzTraP2 26.3.1", "known_error": "In our tests on 28 metals, its plasma frequencies missed the measured ones by 13% in the median and were mostly too high, most of all in the magnets Fe and FeSn, at 1.7 and 2.6 times the measured."}, "notes": ["BoltzTraP2 interpolated the bands from 11641 irreducible k-points. The sums over the Fermi surface are at 300 K, without spin–orbit coupling. The plasma frequency is Drude's, unscreened. All electrons are taken to have one mean free path λ, which isn't calculated. Correlations that make electrons heavier are left out.", "In reality an actinide's 5f bands are much changed by spin–orbit coupling and by correlation, which are left out, so these figures are only a rough guide wherever those bands reach the Fermi level.", "These are the figures of the magnetic order that is given, and can change much with that order.", "The remaining notes are on the crystal's structure and ground state.", "A partly filled 5f shell has several states in r²SCAN, and a calculation can end in one that is up to 0.1 eV per atom above the lowest, with another gap and another ranking of the magnetic orders.", "The ground state's moments on uranium are the spins alone, without the orbital moments that spin–orbit coupling brings. The real moments on uranium, and their order, may be quite different, or they may vanish.", "r²SCAN puts the filled 5f levels of uranium too high and the empty ones too low, which can close a gap, and then makes its magnetic order unreliable.", "r²SCAN+rVV10 can give a metal moments that are too large, or that the real one lacks, and can choose the wrong order."], "caution": "Some of these results are doubtful; see the notes after them.", "structure": {"cell": {"a": 6.844, "b": 11.862, "c": 8.067, "beta": 106.15}, "sites": [["Rb", "4g", 0, 0.1636, 0], ["Mg", "2c", 0, 0, 0.5], ["U", "4h", 0, 0.3342, 0.5], ["S", "4i", 0.2669, 0, 0.3168], ["S", "8j", 0.2275, 0.1677, 0.6876]], "relaxed_in": "r²SCAN+rVV10", "starting_structure": "a calculated one from the Alexandria database"}, "values": {"plasma_frequency_eV": 0.64, "rms_fermi_velocity_1e5_m_per_s": 1.54, "resistivity_times_mean_free_path_1e-16_ohm_m2": 196, "lowest_plasma_frequency_eV": 0.06, "highest_plasma_frequency_eV": 1.09, "resistivity_times_mean_free_path_along_best_axis_1e-16_ohm_m2": 68.2, "resistivity_times_mean_free_path_along_worst_axis_1e-16_ohm_m2": null, "spin_polarisation_of_current_percent": 100}, "ground_state": {"method": "r²SCAN+rVV10", "program": "dft", "energy_above_hull_meV_per_atom": 26, "magnetic_order": "ferromagnetic", "kind_of_order_is_decided_in_this_method": false}, "notes_on_the_results": {"notes": ["The plasma frequency is 1.09 eV along a, 0.20 along b and 0.06 normal to the ab plane, with a root mean square of 0.64.", "The resistivity times λ is 68.2 × 10⁻¹⁶ Ω m² along a, 1700 along b and 11000 normal to the ab plane, with a harmonic mean of 196. A product of over 999 isn't given as a value, since it is only rough, and the k-mesh's noise can make it far too low.", "The mean plasma frequency is 0.64 eV for the majority spin and 0.00 eV for the minority spin, which add in squares. In these sums the two spins have 0.19 and 0.00 states per eV and atom. With one relaxation time, the current's spin polarisation is 100%, in favour of the majority spin.", "These figures aren't quite converged: between the two densest k-meshes that were used, the lowest, the middle and the highest plasma frequency differ by 0.04, 0.01 and 0.05 eV, and their root mean square by 5%.", "A plasma frequency under 0.2 eV may be mostly the k-mesh's noise.", "Its free electrons move almost only along one direction. Such a metal often opens a gap by a Peierls distortion, which needs a larger cell or less symmetry than the relaxation allows.", "In this method it has few carriers, whose number rests on a slight overlap of the bands, so these figures are only rough.", "The remaining notes are on the crystal's structure and ground state.", "The magnetic order is undecided, since the lowest states are too close to rank with confidence.", "The ground state's bands, in r²SCAN+rVV10, touch or overlap only slightly, and that functional can close a real gap."]}, "run_times": {"this_property": ["r²SCAN+rVV10 single point with band energies, 29 runs (11 atoms, 384 k-points, spin-polarised): from 28 s (bands at 185 k-points) to 1.7 min (bands at 832 k-points) on 16 vCPUs, summing to 32 min.", "BoltzTraP2, band interpolation and Boltzmann transport, 4 runs (11 atoms, 4 bands): from 2 s (72 irreducible k-points) to 9 s (1,430 irreducible k-points) on 4 vCPUs (Intel Xeon), summing to 17 s.", "BoltzTraP2, band interpolation and Boltzmann transport, 2 runs (11 atoms, 4 bands): 33 s (3,976 irreducible k-points) and 6.6 min (11,641 irreducible k-points) on 32 vCPUs (AMD EPYC).", "Together these used 12 vCPU-hours."]}}